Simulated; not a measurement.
{"material": "amorphous SiO₂/largely crystalline HfO₂ with an oxide layer of 50% Ag and 50% Sn", "family": "dipole layers between amorphous silica and largely crystalline hafnia", "design": {"dopant": "Ag", "codopant": "Sn", "share": 50}, "added_cations_1e14_per_cm2": {"Ag": 3.63, "Sn": 3.63}, "method": "Learned potentials made this structure. NEP89 quenched the two films, and PET-MAD relaxed them, and then, with every mass set to 25 u, melted the middle of the stack at 5000 K, held it at 3200 K for 4.5 ps, cooled it to 1400 K in 9 ps and then to 100 K, and relaxed it. r²SCAN at 500 eV (PAW, Γ point, dipole correction) then relaxed it for up to 12 steps, towards 0.12 eV/Å. Atoms tagged 0 stayed where the potentials put them, and those tagged 2 moved as one body. The undoped stacks' and crystalline oxides' values were calculated beforehand in the DFT code, with the same PAW files. A threshold shift is the vacuum step of a blank, which is the same stack with a layer of HfO₂, less this stack's.", "check_against_measurements": "This method missed its check: for six elements, differences between mean shifts were 0.32 V off, where 0.25 was allowed and predicting no change gives 0.44. That supports a large change's direction, and not its size. The other quantities are unchecked. No measured shift was compared for Ag. No measured shift was compared for Sn.", "limits": "There is no silicon channel, gate metal or fixed charge, and the layer was put at the interface by hand. The potentials have no explicit long-range electrostatics. PET-MAD's energies favour large dipoles more than r²SCAN's do, so it probably exaggerates differences between layers. The slab's free faces can set its gap. The melt's height is fixed by an assumed volume for each oxide, which the added thickness mostly repeats.", "note": "This is one small glass. Its step scatters from glass to glass by 0.6 to 1.2 V, depending on the layer, so only the mean of many is a prediction. A state's shares are as the DFT code divides it among the atoms, and another division would give other shares.", "zero_of_the_shifts": "The blank only adds HfO₂ to HfO₂, which should shift nothing, yet its vacuum step lies 0.26 ± 0.05 V from that of the stack with no layer, for an unknown cause. So the zero of these shifts is unsure by about that much, and those from the blank were mostly more negative than the measured ones.", "threshold_shift_of_all_cells_V": {"mean": -0.548, "standard_error": 0.089, "cells": 108, "mean_from_the_stack_with_no_layer": -0.274}, "r2SCAN": {"vacuum_step_hafnia_less_silica_eV": 0.133, "slab_gap_eV": 2.238, "highest_filled_state_shares": {"Si": 0.0, "O": 0.95, "Hf": 0.04, "Ag": 0.0, "Sn": 0.01}, "lowest_empty_state_shares": {"Si": 0.04, "O": 0.43, "Hf": 0.03, "Ag": 0.48, "Sn": 0.02}, "threshold_shift_V": -1.381, "largest_force_left_eV_per_angstrom": 0.116, "dopants": {"Ag": {"effective_coordination_number": 3.38, "oxygen_bond_angstrom": 2.38, "share_of_its_oxygens_on_Si": 0.69, "share_of_its_oxygens_on_Hf": 0.62}, "Sn": {"effective_coordination_number": 4.9, "oxygen_bond_angstrom": 2.014, "share_of_its_oxygens_on_Si": 0.17, "share_of_its_oxygens_on_Hf": 0.78}}, "Si_O_Si_bridges": 43, "oxygens_on_one_Si": 10, "O_O_bonds": 0}, "structure_from_the_learned_potentials": {"cell_angstrom": [10.5, 10.5, 29.0], "elements": "Si O O O O O O Si O Si O O Si O Si Si O O O O O O O Si O Si Si Si O Si O O Si O Si O O O Si Si O O O O O O Si Si O O O O O O Si Si O O O O O Si Si O O O O Si O Si O Si Hf O O Hf O O Hf Hf Hf O O Hf O O Hf O O O O O O Hf Hf O O Hf O O O O O O O O Hf O O Hf O O Hf Hf O O Hf O O O O O O Hf O Hf O O O Hf O O O Hf Hf Hf Hf O O O O O Hf Hf O Ag Sn O O O O O Sn O O Sn Sn Ag Ag Ag O O", "tags": "111010101010111010011001010101100011111010010110000111001101001101000001211112221112221121212212111211121112221221221211222121111212212121212222111111111111111111", "positions_angstrom": [[8.155, 3.025, 11.604], [2.192, 6.111, 15.716], [5.47, 8.591, 12.618], [4.388, 4.452, 6.223], [2.695, 8.968, 12.105], [7.135, 4.186, 6.156], [4.544, 1.214, 11.999], [8.097, 5.47, 6.532], [4.311, 3.708, 13.088], [2.338, 1.19, 5.968], [6.051, 1.258, 9.944], [5.652, 2.505, 7.601], [5.166, 8.42, 9.652], [7.528, 6.199, 10.238], [10.473, 4.715, 12.264], [0.326, 8.301, 8.593], [8.173, 7.672, 12.038], [5.387, 7.601, 8.201], [7.51, 8.94, 7.134], [7.686, 10.041, 12.673], [8.126, 9.676, 15.361], [2.685, 3.723, 7.936], [7.8, 0.941, 7.725], [0.4, 2.031, 10.954], [9.202, 10.196, 5.579], [5.242, 2.376, 12.947], [0.176, 9.542, 5.91], [3.975, 7.898, 12.205], [9.549, 5.746, 5.831], [4.517, 0.861, 10.418], [10.078, 5.906, 11.171], [5.148, 8.707, 5.939], [6.307, 1.23, 8.372], [0.181, 9.492, 7.524], [1.297, 9.494, 11.268], [0.056, 8.278, 14.65], [9.491, 7.93, 9.538], [4.368, 7.351, 10.659], [7.405, 4.944, 9.25], [5.132, 10.328, 6.195], [9.272, 1.874, 11.192], [1.743, 5.409, 5.995], [5.978, 4.854, 8.437], [3.706, 6.712, 13.246], [0.517, 6.892, 7.802], [3.467, 1.842, 9.665], [7.706, 8.537, 16.441], [0.481, 6.482, 6.228], [0.49, 7.967, 5.443], [2.345, 2.781, 5.51], [3.814, 0.568, 5.65], [6.608, 8.84, 10.309], [1.383, 8.829, 9.749], [4.203, 1.935, 17.796], [2.765, 4.144, 6.365], [6.256, 7.944, 6.87], [7.688, 3.628, 10.139], [8.9, 7.517, 16.84], [8.501, 5.274, 8.107], [4.272, 9.787, 10.006], [6.557, 0.323, 5.532], [7.849, 10.387, 6.463], [6.989, 8.804, 11.905], [1.248, 0.645, 11.221], [1.267, 0.123, 5.338], [0.812, 3.387, 11.757], [5.297, 0.058, 7.821], [2.272, 2.344, 8.681], [1.971, 1.234, 7.551], [5.749, 4.013, 7.047], [7.004, 6.656, 6.252], [8.922, 6.968, 10.734], [9.974, 2.192, 23.227], [3.924, 3.907, 16.135], [7.142, 0.395, 19.953], [8.801, 5.73, 19.61], [4.887, 3.733, 19.391], [3.576, 3.941, 23.653], [2.134, 7.44, 22.132], [4.725, 5.689, 23.22], [2.628, 4.701, 14.382], [6.766, 2.657, 12.376], [3.71, 9.026, 17.368], [9.972, 5.692, 23.235], [5.974, 5.69, 21.635], [6.016, 0.439, 23.601], [8.533, 0.739, 18.051], [7.241, 5.645, 18.097], [8.825, 7.443, 23.662], [6.653, 7.436, 15.771], [8.828, 0.448, 23.662], [1.601, 3.173, 14.901], [8.826, 3.94, 23.657], [4.723, 9.187, 23.225], [5.717, 5.635, 19.526], [0.724, 9.185, 21.65], [1.162, 7.758, 17.674], [5.548, 2.756, 16.149], [9.749, 7.359, 19.906], [0.767, 3.943, 23.6], [7.149, 7.298, 20.054], [4.778, 7.546, 19.467], [3.878, 5.658, 18.195], [3.252, 9.188, 21.838], [2.062, 7.68, 20.051], [1.739, 0.091, 19.582], [3.208, 3.738, 18.17], [8.503, 2.193, 21.838], [0.768, 0.442, 23.6], [7.389, 7.442, 22.128], [1.601, 2.387, 17.796], [3.576, 7.44, 23.652], [9.975, 9.191, 23.237], [7.755, 5.701, 16.194], [8.502, 9.194, 21.851], [3.248, 5.69, 21.836], [0.455, 2.748, 19.447], [0.731, 2.191, 21.644], [2.197, 3.78, 19.952], [0.045, 0.73, 14.063], [0.722, 5.695, 21.648], [3.255, 2.189, 21.843], [6.017, 3.947, 23.6], [5.692, 1.828, 19.456], [3.577, 0.438, 23.656], [6.076, 9.075, 19.522], [10.106, 4.434, 18.99], [9.37, 1.664, 19.493], [9.619, 5.343, 15.778], [7.39, 0.443, 22.134], [4.637, 0.096, 19.42], [8.501, 5.693, 21.847], [6.016, 7.436, 23.596], [0.324, 6.918, 15.992], [7.387, 3.943, 22.128], [2.939, 0.319, 17.996], [4.723, 2.19, 23.232], [9.468, 1.78, 16.664], [5.977, 2.196, 21.65], [2.054, 0.324, 16.187], [0.766, 7.442, 23.61], [5.977, 9.186, 21.643], [2.138, 3.94, 22.127], [2.14, 0.439, 22.129], [0.85, 2.447, 9.441], [2.166, 9.44, 14.453], [3.04, 7.424, 18.364], [7.05, 9.353, 17.709], [9.774, 9.775, 18.27], [0.969, 5.339, 13.348], [8.955, 4.096, 12.551], [6.719, 1.941, 17.707], [0.657, 1.684, 15.72], [10.485, 9.04, 12.045], [5.363, 1.708, 14.452], [0.454, 8.836, 19.501], [9.446, 9.653, 13.698], [4.264, 7.671, 15.396], [5.862, 9.999, 14.547], [4.919, 5.169, 11.503], [7.334, 4.266, 20.118], [6.733, 4.145, 15.574]]}, "structure_after_r2SCAN": {"cell_angstrom": [10.5, 10.5, 29.0], "elements": "Si O O O O O O Si O Si O O Si O Si Si O O O O O O O Si O Si Si Si O Si O O Si O Si O O O Si Si O O O O O O Si Si O O O O O O Si Si O O O O O Si Si O O O O Si O Si O Si Hf O O Hf O O Hf Hf Hf O O Hf O O Hf O O O O O O Hf Hf O O Hf O O O O O O O O Hf O O Hf O O Hf Hf O O Hf O O O O O O Hf O Hf O O O Hf O O O Hf Hf Hf Hf O O O O O Hf Hf O Ag Sn O O O O O Sn O O Sn Sn Ag Ag Ag O O", "tags": "111010101010111010011001010101100011111010010110000111001101001101000001211112221112221121212212111211121112221221221211222121111212212121212222111111111111111111", "positions_angstrom": [[8.173, 3.009, 11.556], [2.221, 6.079, 15.548], [5.417, 8.527, 12.54], [4.388, 4.452, 6.223], [2.665, 8.912, 12.031], [7.135, 4.186, 6.156], [4.529, 1.136, 11.945], [8.097, 5.47, 6.532], [4.325, 3.67, 12.859], [2.338, 1.19, 5.968], [6.047, 1.233, 9.934], [5.652, 2.505, 7.601], [5.13, 8.413, 9.621], [7.515, 6.212, 10.214], [10.437, 4.764, 12.243], [0.326, 8.301, 8.593], [8.149, 7.689, 12.007], [5.387, 7.601, 8.201], [7.51, 8.94, 7.134], [7.609, 10.07, 12.554], [8.189, 9.763, 15.177], [2.685, 3.723, 7.936], [7.8, 0.941, 7.725], [0.438, 2.058, 10.973], [9.202, 10.196, 5.579], [5.255, 2.336, 12.811], [0.176, 9.542, 5.91], [3.94, 7.831, 12.112], [9.549, 5.746, 5.831], [4.504, 0.831, 10.368], [10.053, 5.926, 11.115], [5.148, 8.707, 5.939], [6.307, 1.23, 8.372], [0.181, 9.492, 7.524], [1.307, 9.519, 11.188], [0.025, 8.301, 14.363], [9.473, 7.948, 9.5], [4.312, 7.319, 10.562], [7.41, 4.947, 9.248], [5.132, 10.328, 6.195], [9.31, 1.881, 11.156], [1.743, 5.409, 5.995], [5.978, 4.854, 8.437], [3.658, 6.591, 13.075], [0.517, 6.892, 7.802], [3.492, 1.858, 9.631], [7.751, 8.537, 16.144], [0.481, 6.482, 6.228], [0.49, 7.967, 5.443], [2.345, 2.781, 5.51], [3.814, 0.568, 5.65], [6.571, 8.822, 10.26], [1.422, 8.823, 9.69], [4.127, 1.976, 17.447], [2.765, 4.144, 6.365], [6.256, 7.944, 6.87], [7.705, 3.612, 10.091], [8.894, 7.456, 16.517], [8.501, 5.274, 8.107], [4.229, 9.773, 9.947], [6.557, 0.323, 5.532], [7.849, 10.387, 6.463], [6.939, 8.797, 11.854], [1.329, 0.675, 11.175], [1.267, 0.123, 5.338], [0.817, 3.452, 11.746], [5.297, 0.058, 7.821], [2.272, 2.344, 8.681], [1.971, 1.234, 7.551], [5.749, 4.013, 7.047], [7.004, 6.656, 6.252], [8.902, 6.993, 10.702], [9.886, 2.216, 22.822], [3.905, 3.96, 15.8], [7.06, 0.411, 19.556], [8.703, 5.772, 19.205], [4.811, 3.755, 19.017], [3.488, 3.965, 23.249], [2.046, 7.464, 21.727], [4.637, 5.714, 22.815], [2.694, 4.71, 14.186], [6.785, 2.587, 12.276], [3.62, 9.046, 16.985], [9.884, 5.716, 22.831], [5.886, 5.714, 21.23], [5.928, 0.463, 23.196], [8.469, 0.738, 17.665], [7.118, 5.658, 17.671], [8.737, 7.467, 23.258], [6.697, 7.511, 15.35], [8.74, 0.472, 23.257], [1.611, 3.182, 14.568], [8.738, 3.964, 23.252], [4.635, 9.211, 22.821], [5.626, 5.669, 19.136], [0.636, 9.209, 21.246], [1.07, 7.741, 17.266], [5.544, 2.831, 15.895], [9.665, 7.388, 19.524], [0.679, 3.967, 23.195], [7.063, 7.31, 19.643], [4.683, 7.58, 19.045], [3.823, 5.669, 17.849], [3.164, 9.212, 21.433], [1.986, 7.712, 19.643], [1.659, 0.12, 19.195], [3.125, 3.776, 17.829], [8.415, 2.217, 21.433], [0.68, 0.466, 23.195], [7.301, 7.466, 21.724], [1.506, 2.444, 17.409], [3.488, 7.464, 23.248], [9.887, 9.215, 22.832], [7.694, 5.715, 15.789], [8.414, 9.218, 21.446], [3.16, 5.714, 21.432], [0.352, 2.767, 19.073], [0.643, 2.215, 21.24], [2.101, 3.807, 19.564], [-0.013, 0.845, 13.764], [0.634, 5.719, 21.244], [3.167, 2.213, 21.439], [5.929, 3.971, 23.196], [5.615, 1.853, 19.107], [3.489, 0.462, 23.252], [5.983, 9.088, 19.151], [9.985, 4.436, 18.617], [9.338, 1.598, 19.12], [9.54, 5.281, 15.418], [7.302, 0.467, 21.729], [4.56, 0.116, 19.04], [8.413, 5.717, 21.442], [5.928, 7.46, 23.191], [0.295, 6.824, 15.576], [7.299, 3.967, 21.724], [2.894, 0.338, 17.658], [4.635, 2.214, 22.828], [9.389, 1.854, 16.323], [5.889, 2.22, 21.245], [1.96, 0.357, 15.875], [0.678, 7.466, 23.205], [5.889, 9.21, 21.238], [2.05, 3.964, 21.723], [2.052, 0.463, 21.725], [0.871, 2.484, 9.454], [2.211, 9.468, 14.255], [2.935, 7.417, 17.951], [6.989, 9.317, 17.364], [9.72, 9.768, 17.823], [0.865, 5.472, 13.337], [8.93, 4.112, 12.494], [6.682, 1.983, 17.382], [0.606, 1.767, 15.436], [10.42, 9.114, 11.838], [5.362, 1.677, 14.307], [0.374, 8.84, 19.084], [9.425, 9.734, 13.51], [4.278, 7.66, 15.194], [5.779, 9.972, 14.504], [4.672, 5.033, 11.159], [7.248, 4.292, 19.709], [6.675, 4.177, 15.147]]}, "run_times": ["melt and quench of 2 cells with the learned potential PET-MAD, 64 runs (162 atoms): 2,588 to 4,811 s each on 4 vCPUs (AMD EPYC, Intel Xeon).", "r²SCAN relaxation, 127 runs (162 atoms): 123 to 1,212 s each on 16 vCPUs (AMD EPYC, Intel Xeon).", "HSE06 single point, 3 runs (162 atoms): 427 to 565 s each on 16 vCPUs (AMD EPYC)."]}